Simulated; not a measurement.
{"formula": "BeSe", "space_group": "P6_3mc", "property": "point defect", "of": {"defect": "As on Se's site"}, "method": {"name": "HSE06 supercell at one k-point, with the atoms held where r²SCAN left them after a search in PBEsol, and corrected for its size", "program": "VASP 6.6.1, with our DFT code for the band gap and the permittivities, and pydefect 0.10.1 for the correction", "known_error": "Only two deep acceptors' levels were checked, which were 0.06 and 0.13 eV deeper than measured; it binds localised holes less deeply than our study in r²SCAN, by up to 2 eV in the widest gaps."}, "notes": ["Charges from +1 to −1 were calculated, in a supercell of 56 atoms whose images lie 9.6 Å apart. There, at one mean-value k-point, away from Γ, VASP relaxed nine defect structures with PBEsol, and then, with r²SCAN, the best at each charge that the defect held. A relaxation stops, often at its first step in the second functional, once it is predicted to gain under 4 meV more in the first or 8 meV in the second, and that gain is counted. One that runs out of steps may have up to 50 meV left. The size correction (after Kumagai and Oba) uses a static permittivity of 7.3 to 7.7 by axis.", "Only the nearest neighbours are listed, so longer bonds may be left out.", "The remaining notes are on the crystal's structure and ground state.", "The gap in r²SCAN is typically 20 to 30% too narrow, by our tests."], "caution": "Some of these results are doubtful; see the notes after them.", "values": {"host_band_gap_eV": 4.12, "stable_charges": [0, -1], "further_charges_may_be_stable": true, "transition_levels": [{"charges": "0/-1", "above_valence_band_eV": 0.79, "below_conduction_band_eV": 3.33}]}, "structure": {"cell": {"a": 3.64, "c": 6.004}, "sites": [["Be", "2b", "1/3", "2/3", 0], ["Se", "2b", "1/3", "2/3", 0.3738]], "relaxed_in": "r²SCAN", "starting_structure": "a calculated one from the Alexandria database"}, "ground_state": {"method": "r²SCAN", "program": "our DFT code", "energy_above_hull_meV_per_atom": 7, "magnetic_order": "none"}, "notes_on_the_results": {"notes": ["VASP then ran HSE06 on three of the defect's structures and on the perfect cell, with the atoms held. Those are the states that were stable in r²SCAN or might become so, and the hybrid hasn't tested any other charge. The valence-band top is the perfect cell's highest level, moved by r²SCAN's step from its k-point to the true top, and the gap of 4.1 eV is HSE06's by our DFT code.", "As the Fermi level rises through the gap, the defect's charge goes from 0 to −1. (0/−1) lies 0.79 eV above the valence-band top and 3.33 eV below the conduction-band bottom. No positive state was found to be stable in the gap (but no starting structure put a second hole into the first one's distortion).", "Counting from the valence-band top, the study from r²SCAN's energies, in the same gap, has (0/−1) at 1.04 eV. That study's energy at a charge of 0 isn't plain r²SCAN's, whose self-interaction tends to spread a carrier. The trapped hole's energy is taken from its orbital, as calculated in the same structure without that carrier.", "At a charge of −1, it has 4 Be at 2.18 Å, where Se had 4 Be at 2.24 Å. At a charge of 0, with one unpaired electron and 39% of the atoms' spin on one As, it has 4 Be at 2.20 to 2.38 Å, where Se had 4 Be at 2.24 Å.", "With self-interaction taken out, the study in r²SCAN traps a hole 1.04 eV from the valence-band top, at a charge of 0. Methods can differ by half an eV or more on such a carrier, even on one structure.", "HSE06 often makes so wide a gap too narrow, by a few tenths of an eV or, in the widest, by over 2 eV, so levels may lie further from one edge or both than is given, and one just inside the true gap may be missed.", "The remaining notes are on the crystal's structure and ground state.", "The crystal lies 7 meV per atom above another structure of this formula, one from the Materials Project in space group F-43m."]}, "run_times": {"this_property": ["Our DFT code, r²SCAN single point (4 atoms, 196 k-points): 4 s on 4 vCPUs (Intel Xeon).", "Our DFT code, HSE06 single point with band energies (4 atoms, 75 k-points, bands at 4 k-points): 7 s on 16 vCPUs (AMD EPYC).", "Our DFT code, r²SCAN single point with band energies (4 atoms, 320 k-points, bands at 4 k-points): 4 s on 4 vCPUs (Intel Xeon).", "Our DFT code, r²SCAN DFPT Γ-point phonons, permittivity and Born charges with their ground state (4 atoms, 196 k-points, further k-points of its own for the field's response): 19 s on 4 vCPUs (AMD EPYC).", "pydefect, finite-size charge corrections, 18 runs: 2 to 3 s each on 4 vCPUs, summing to 40 s.", "Its runs, timed or not, include those on the perfect crystal, and the semilocal search for the defect's structures."]}}